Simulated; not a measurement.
{"formula": "Cs2Li14Pb3O14", "space_group": "Immm", "property": "electronic permittivity and Born charges", "method": {"name": "HSE06 perturbation theory, with the ions held, on the structure from r²SCAN", "program": "dft", "known_error": "In our tests of HSE06 on 19 crystals without moments, the electronic permittivity was typically 2% from the measured one, and at worst 35% too low."}, "notes": ["The indices and the reflectance, at normal incidence, hold well below the gap and above the vibrations, and the polarisability is by Clausius and Mossotti's relation. A single permittivity is a mean over directions, and the single index and the reflectance follow from the mean electronic permittivity. The principal indices are listed lowest first, and the birefringence is their spread.", "Tensors have x along a and y in the plane of a and b, and a Born tensor is that of the atom at its site's listed position, with a row for each direction of the field. An element's sites are numbered in the structure's order.", "The structure's stability wasn't tested in HSE06.", "The values leave out spin–orbit coupling.", "The remaining notes are on the crystal's structure and ground state.", "The gap in r²SCAN is typically 20 to 30% too narrow, by our tests."], "values": {"electronic_permittivity": 3.47, "refractive_index": 1.86, "principal_refractive_indices": [1.823, 1.869, 1.893], "birefringence": 0.07, "reflectance_below_the_gap": 0.091, "electronic_polarisability_Å3_per_formula_unit": 40.8, "electronic_permittivity_tensor": [[3.49, 0, 0], [0, 3.32, 0], [0, 0, 3.58]], "born_charges_e": [{"site": "Cs", "mean": 1.35, "tensor": [[1.24, 0, 0], [0, 1.24, 0], [0, 0, 1.56]]}, {"site": "Li1", "mean": 1.18, "tensor": [[1.18, 0, 0], [0, 1.15, 0], [0, 0, 1.21]]}, {"site": "Li2", "mean": 1.09, "tensor": [[1.2, 0, 0], [0, 1.2, -0.03], [0, -0.11, 0.87]]}, {"site": "Li3", "mean": 0.98, "tensor": [[0.98, 0.26, 0], [0.33, 1.01, -0.01], [-0.13, -0.04, 0.95]]}, {"site": "Pb1", "mean": 3.68, "tensor": [[3.48, 0, 0], [0, 2.83, 0], [0, 0, 4.72]]}, {"site": "Pb2", "mean": 3.64, "tensor": [[3.44, 0, 0], [0, 3.2, 0], [0, 0, 4.27]]}, {"site": "O1", "mean": -2.03, "tensor": [[-2.42, 0, 0], [0, -1.75, 0], [0, 0, -1.92]]}, {"site": "O2", "mean": -2.05, "tensor": [[-1.55, 0, 0], [0, -2.0, 0.09], [0, 0.06, -2.61]]}, {"site": "O3", "mean": -2.04, "tensor": [[-1.77, 0, 0], [0, -2.16, 0.3], [0, 0.39, -2.18]]}, {"site": "O4", "mean": -1.95, "tensor": [[-2.44, 0, 0], [0, -1.68, 0], [0.21, 0, -1.72]]}]}, "structure": {"cell": {"a": 7.323, "b": 7.994, "c": 12.95}, "sites": [["Cs", "4e", 0.2665, 0, 0], ["Li", "4g", 0, 0.3432, 0], ["Li", "8l", 0, 0.3543, 0.2683], ["Li", "16o", 0.2273, 0.3451, 0.1352], ["Pb", "2c", 0.5, 0.5, 0], ["Pb", "4i", 0, 0, 0.2298], ["O", "4f", 0.2056, 0.5, 0], ["O", "8l", 0, 0.1847, 0.3722], ["O", "8l", 0, 0.2208, 0.1318], ["O", "8m", 0.2908, 0, 0.2506]], "relaxed_in": "r²SCAN", "starting_structure": "a calculated one from the Materials Cloud three-dimensional crystals database, as copied in the data set Massive Atomic Diversity"}, "ground_state": {"method": "r²SCAN", "program": "dft", "energy_above_hull_meV_per_atom": 0, "magnetic_order": "none"}, "run_times": {"this_property": ["HSE06 single point (33 atoms, 16 k-points): 28 s on 16 vCPUs (Intel Xeon).", "HSE06 DFPT permittivity and Born charges with their ground state (33 atoms, 16 k-points, further k-points of its own for the field's response): 94 s on 32 vCPUs (Intel Xeon).", "Together these used 58 vCPU-minutes."]}}